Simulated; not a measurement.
{"formula": "LiV2O5", "space_group": "Pmn2_1", "property": "relaxed structure and formation energy", "method": {"name": "r²SCAN+U (U = 1 eV on V)", "program": "dft", "known_error": "On oxides and halides with a U in our tests, it missed measured formation enthalpies by 0.03 eV per atom and volumes by 1% on average. Its competing phases and elements may have used any of our builds. Put on one zero, their energies agreed within 0.13 meV per atom in nine of ten, but about one magnetic run in fifty ended in another state."}, "notes": ["A learned potential took the relaxation's first steps, and DFT finished it. No distortion of lower symmetry was looked for, except any that an order of spins or orbitals brings, so the crystal may be unstable against one.", "The hull is built from a list of measured and predicted phases of these elements, in the same method. Most of those were relaxed by a learned potential and then loosely by DFT, which in a few left the potential's cell as it was.", "The energies of the metals with a U, and of O₂, F₂ and Cl₂, each have a shift that is fitted to measured formation enthalpies.", "A label such as V1 counts that element's sites, in the structure's order.", "The formation energy is relative to bcc Li, V's fitted energy and O₂'s fitted energy.", "Its gap is called direct or indirect in the zone of the magnetic cell, which is twice as large as the crystal's primitive cell and folds its bands.", "In our tests on six oxides and oxyhalides of Ti or V with one d electron, the gap in r²SCAN with a U was 0.1 to 0.7 eV too narrow in three, but about 0.8 too wide in the three whose measured gaps are only 0.1 to 0.2 eV.", "r²SCAN+U can choose the wrong magnetic order, or give one to a crystal that really has none.", "A U can give moments to a compound with one d electron that really has none, as it does the metal SrVO₃, and VO₂, whose ions really pair."], "caution": "Some of these results are doubtful; see the notes after them.", "structure": {"cell": {"a": 3.522, "b": 4.712, "c": 11.373}, "sites": [["Li", "2a", 0, 0.1918, 0], ["V", "2a", 0, 0.3599, 0.4009], ["V", "2a", 0, 0.416, 0.7009], ["O", "2a", 0, 0.0205, 0.4277], ["O", "2a", 0, 0.0791, 0.6944], ["O", "2a", 0, 0.4593, 0.2311], ["O", "2a", 0, 0.4949, 0.8761], ["O", "2a", 0, 0.5257, 0.5536]], "relaxed_in": "r²SCAN+U (U = 1 eV on V)", "before_relaxation": {"source": "a calculated one from the Materials Project", "space_group": "Pmn2_1", "cell": {"a": 3.568, "b": 4.914, "c": 11.607}, "sites": [["Li", "2a", 0, 0.1776, 0], ["V", "2a", 0, 0.3615, 0.4119], ["V", "2a", 0, 0.4285, 0.7101], ["O", "2a", 0, 0.0279, 0.4411], ["O", "2a", 0, 0.0988, 0.7037], ["O", "2a", 0, 0.4504, 0.2421], ["O", "2a", 0, 0.4931, 0.8855], ["O", "2a", 0, 0.5352, 0.5636]]}}, "values": {"formation_energy_eV_per_atom": -2.407, "energy_above_hull_meV_per_atom": 52, "band_gap_eV": 1.34, "gap_is_direct": false, "least_direct_gap_eV": 1.41, "density_g_per_cm3": 3.32, "volume_Å3_per_atom": 11.8, "magnetic_order": "antiferromagnetic", "kind_of_order_is_decided_in_this_method": true, "net_moment_μB_per_formula_unit": 0.0, "dimensions_of_bonding": 3, "is_polar": true, "nearest_neighbours_Å": {"V–O": 1.59, "Li–O": 2.01}, "neighbours": {"Li": "5 O (1 at 2.01, 2 at 2.19 and 2 at 2.29 Å)", "V1": "5 O (1 at 1.63 and 4 at 1.90 to 1.99 Å) [VO₅ square pyramid]", "V2": "5 O at 1.59 to 2.03 Å [VO₅ square pyramid]", "O1": "1 V at 1.63 Å and 2 Li at 2.19 Å", "O2": "1 V at 1.59 Å", "O3": "3 V (2 at 1.89 and 1 at 1.99 Å)", "O4": "3 V (2 at 1.91 and 1 at 2.03 Å) and 1 Li at 2.01 Å", "O5": "2 V at 1.75 and 1.90 Å (139° apart) and 2 Li at 2.29 Å"}, "shortest_distances_of_other_pairs_Å": {"Li–V": 2.97, "V–V": 3.06, "Li–Li": 3.52}, "lowest_mixture_of_other_formulas": [{"formula": "LiVO3", "space_group": "C2/c", "share_of_atoms": 0.625, "formation_energy_eV_per_atom": -2.415, "structure_is_from": "the Materials Project"}, {"formula": "VO2", "space_group": "P2_1/c", "share_of_atoms": 0.375, "formation_energy_eV_per_atom": -2.465, "structure_is_from": "our own calculations"}], "energy_above_that_mixture_meV_per_atom": 27}, "measured": ["Measured on LiV2O5 (Cmcm): volume 12.53 Å³/atom (diffraction)."], "notes_on_the_results": {"notes": ["Through its 5 O, Li shares edges with 2 Li and 2 V, and corners with 5 V. Through its 5 O, V1 shares edges with 2 Li and 2 V, and corners with 2 Li and 3 V (V–O–V 134 to 139°). Through its 5 O, V2 shares edges with 2 V, and corners with 3 Li and 3 V (V–O–V 138 to 139°).", "The crystal lies 52 meV per atom above another structure of this formula, one from the Materials Project in space group Pnma. That structure has a formation energy of −2.460 eV per atom and 11.8 Å³ per atom, and is listed with 32 atoms in its primitive cell. On its own mesh of k-points, that structure's gap is 1.5 eV in r²SCAN+U (a full calculation may find another magnetic order, and a gap that differs by about 1 eV).", "Occupations of the d shells' natural orbitals, out of 1 for each spin, with U = 1 eV on V: V1, majority 0.92, 0.36, 0.29, 0.28, 0.26 and minority 0.31, 0.25, 0.24 × 2, 0.10; V2, majority 0.39, 0.33 × 2, 0.32, 0.31 and minority 0.38, 0.33, 0.32, 0.31, 0.21.", "The electrons with a U may settle in several states, and this is the lowest that a search found in this cell."]}, "run_times": {"relaxation_and_ground_state": ["r²SCAN+U single point, 7 runs (spin-polarised): from 15 s (16 atoms, 48 k-points) to 3.6 min (32 atoms, 96 k-points) on 4 vCPUs (Intel Xeon), summing to 7.3 min.", "r²SCAN+U search for the lowest filling of the orbitals (16 atoms, 18 k-points, spin-polarised, light settings): 9 s on 4 vCPUs (Intel Xeon 6975P-C).", "r²SCAN+U search for the lowest filling of the orbitals (32 atoms, 8 k-points, spin-polarised, light settings): 3 s on one H100 GPU.", "r²SCAN+U relaxation, 3 runs (16 atoms): from 18 s (48 k-points, 9 steps) to 68 s (48 k-points, spin-polarised, 8 steps) on 4 vCPUs, summing to 2.1 min.", "r²SCAN+U relaxation (32 atoms, 24 k-points, spin-polarised, 8 steps): 49 s on 16 vCPUs (Intel Xeon).", "r²SCAN+U single point, 7 runs (light settings): from 13 s (16 atoms, 48 k-points) to 36 s (32 atoms, 24 k-points, spin-polarised) on 4 vCPUs (AMD EPYC), summing to 2.7 min.", "r²SCAN+U single point, 4 runs (32 atoms, spin-polarised, light settings): from 11 s (24 k-points) to 15 s (30 k-points) on 16 vCPUs (AMD EPYC), summing to 52 s.", "r²SCAN+U single point with band energies (32 atoms, 96 k-points, bands at 77 k-points, spin-polarised): 5 s on one H100 GPU.", "r²SCAN+U single point with band energies, 2 runs (32 atoms, 96 k-points, spin-polarised): 1.7 min (bands at 19 k-points) and 3.1 min (bands at 38 k-points) on 4 vCPUs (Intel Xeon 6975P-C).", "Together these used 95 vCPU-minutes and 8 s of an H100."]}}